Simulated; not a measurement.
{"formula": "Nb6C5O", "space_group": "C2/m", "property": "plasma frequency and Fermi velocity", "method": {"name": "r²SCAN", "program": "The DFT code and BoltzTraP2 26.3.1", "known_error": "In our tests on 28 metals, its plasma frequencies missed the measured ones by 13% in the median and were mostly too high, most of all in the magnets Fe and FeSn, at 1.7 and 2.6 times the measured."}, "notes": ["BoltzTraP2 interpolated the bands from 1241 irreducible k-points. The sums over the Fermi surface are at 300 K, without spin–orbit coupling. The plasma frequency is Drude's, unscreened. All electrons are taken to have one mean free path λ, which isn't calculated. Correlations that make electrons heavier are left out."], "structure": {"cell": {"a": 5.504, "b": 9.553, "c": 5.491, "beta": 109.44}, "sites": [["Nb", "4i", 0.2383, 0, 0.7724], ["Nb", "8j", 0.2343, 0.178, 0.2419], ["C", "2a", 0, 0, 0], ["C", "4g", 0, 0.3371, 0], ["C", "4h", 0, 0.166, 0.5], ["O", "2d", 0, 0.5, 0.5]], "relaxed_in": "r²SCAN", "starting_structure": "a calculated one from the Alexandria database"}, "values": {"plasma_frequency_eV": 4.4, "rms_fermi_velocity_1e5_m_per_s": 4.38, "resistivity_times_mean_free_path_1e-16_ohm_m2": 12.0, "lowest_plasma_frequency_eV": 3.73, "highest_plasma_frequency_eV": 5.26, "resistivity_times_mean_free_path_along_best_axis_1e-16_ohm_m2": 8.56, "resistivity_times_mean_free_path_along_worst_axis_1e-16_ohm_m2": 16.0}, "ground_state": {"method": "r²SCAN", "program": "dft", "energy_above_hull_meV_per_atom": 38, "magnetic_order": "none"}, "notes_on_the_results": {"notes": ["The plasma frequency is 5.26 eV at 3° from [10−1], 4.05 along b and 3.73 at 3° from [101], with a root mean square of 4.40. On their own k-mesh, these sums have 0.44 states per eV and atom at the Fermi level.", "The resistivity times λ is 8.56 × 10⁻¹⁶ Ω m² at 5° from [10−1], 14.1 along b and 16.0 at 5° from [101], with a harmonic mean of 12.0."]}, "run_times": {"this_property": ["r²SCAN single point with band energies, 5 runs (12 atoms, 288 k-points): from 9 s (bands at 165 k-points) to 19 s (bands at 1,241 k-points) on 16 vCPUs (AMD EPYC), summing to 69 s.", "BoltzTraP2, band interpolation and Boltzmann transport, 3 runs (12 atoms): from 4 s (5 bands, 165 irreducible k-points) to 10 s (6 bands, 1,241 irreducible k-points) on 4 vCPUs (Intel Xeon), summing to 19 s.", "Together these used 20 vCPU-minutes."]}}